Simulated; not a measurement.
{"formula": "CdSiAsP", "space_group": "I2_12_12_1", "property": "point defect", "of": {"defect": "Li on Cd's site"}, "method": {"name": "r²SCAN supercell at one k-point, searched from several starting structures in PBEsol, corrected for its size, and set against HSE06's band edges", "program": "VASP 6.6.1, with our DFT code for the band edges and the permittivity, and pydefect 0.10.1 for the correction", "known_error": "Twenty-four acceptors' levels were 0.26 eV from measured ones on average, and mostly too deep; formation energies were 0.5 eV off for Schottky and Frenkel pairs, nearly all in halides, and a like calculation of neutral oxygen vacancies was 0.8 eV off."}, "notes": ["Charges from +1 to −1 were calculated, in a supercell of 48 atoms whose images lie 10.7 Å apart. There, at one mean-value k-point, away from Γ, VASP relaxed seven defect structures with PBEsol, and then, with r²SCAN, the best at each charge that the defect held. A relaxation stops, often at its first step in the second functional, once it is predicted to gain under 4 meV more in the first or 8 meV in the second, and that gain is counted. One that runs out of steps may have up to 50 meV left. The size correction (after Kumagai and Oba) uses a static permittivity of 12.6 to 13.2 by axis.", "Only the nearest neighbours are listed, so longer bonds may be left out.", "The remaining notes are on the crystal's structure and ground state.", "The gap in r²SCAN is typically 20 to 30% too narrow, by our tests."], "structure": {"cell": {"a": 5.766, "b": 5.846, "c": 10.705}, "sites": [["Cd", "4c", 0, 0.25, 0.1173], ["Si", "4c", 0, 0.25, 0.6208], ["As", "4a", 0.2884, 0, 0.25], ["P", "4b", 0.25, 0.5485, 0]], "relaxed_in": "r²SCAN", "starting_structure": "a calculated one, made by putting other elements into a structure from the Materials Project or the Crystallography Open Database and relaxing it with the learned potential PET-OMat"}, "values": {"host_band_gap_eV": 1.85, "stable_charges": [0, -1], "transition_levels": [{"charges": "0/-1", "above_valence_band_eV": 0.03, "below_conduction_band_eV": 1.82, "kind": "shallow acceptor"}], "formation_energy_with_fermi_level_at_valence_band_top_eV": {"+1": 1.16, "0": 1.03, "-1": 1.05}, "formation_energy_with_fermi_level_in_mid_gap_eV": 0.13, "growth_for_these_energies": {"favours_the_defect": "most", "chemical_potentials_from_elements_at_0_K_eV": {"Li": -1.23, "Cd": -0.48}, "in_equilibrium_with": ["the phases into which the crystal would decompose, in its place", "solid SiAs₂ from the Materials Project", "solid Li₂SiP₂ from OQMD"]}}, "ground_state": {"method": "r²SCAN", "program": "our DFT code", "energy_above_hull_meV_per_atom": 6, "magnetic_order": "none"}, "notes_on_the_results": {"notes": ["Aligned by the mean electrostatic potential, HSE06's valence-band top lies 0.25 eV below r²SCAN's, and its conduction-band bottom 0.11 eV above r²SCAN's, whose gap is 1.49 eV with the supercell's settings. Unless it is said below, a deep level stays put while those edges move, so its depth changes by that edge's shift.", "The level (0/−1) is shallow: no deeper state of its hole was found by a search that began in PBEsol, and a hydrogen-like model with a calculated band mass of 0.33 free-electron masses binds it by roughly 0.027 eV. No positive state was found to be stable in the gap (though the crossing (+1/−1) lies only 0.05 eV inside the valence band).", "At a charge of −1, it has 2 P at 2.49 Å and 2 As at 2.52 Å, where Cd had 2 P at 2.59 Å and 2 As at 2.63 Å.", "At a charge of +1 it or the atoms near it can rearrange, but the best such structure that was found misses being stable by 0.14 eV where it comes nearest: it has 2 P at 2.43 to 2.49 Å and 2 As at 2.53 Å, where Cd had 2 P at 2.59 Å and 2 As at 2.63 Å, and 2 P atoms have moved 0.8 Å off their sites.", "These energies put the crystal 6 meV per atom above its competing phases of other formulas, which is within the functional's error, so it is taken as level with them, which narrows the chemical potentials' range or fixes them.", "With the Fermi level less than 0.79 eV below the conduction-band bottom its energy is below zero, so it would form until it had pushed the Fermi level back."]}, "run_times": {"this_property": ["Our DFT code, r²SCAN single point (8 atoms, 72 k-points): 8 s on 4 vCPUs (AMD EPYC).", "Our DFT code, HSE06 single point with band energies (8 atoms, 75 k-points, bands at 5 k-points): 75 s on 16 vCPUs (AMD EPYC).", "Our DFT code, r²SCAN single point with band energies (8 atoms, 5×5×5 k-mesh, bands at 4 k-points): 13 s on 4 vCPUs (AMD EPYC).", "Our DFT code, r²SCAN DFPT Γ-point phonons, permittivity and Born charges with their ground state (8 atoms, 128 k-points, further k-points of its own for the field's response): 43 s on 16 vCPUs (AMD EPYC).", "pydefect, finite-size charge corrections, 6 runs: 1 to 2 s each on 4 vCPUs, summing to 11 s.", "Its runs, timed or not, include those on the perfect crystal, and any on an element, but not those behind its hull of competing phases."]}}